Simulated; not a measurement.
{"formula": "GeS2", "space_group": "Fdd2", "property": "point defect", "of": {"defect": "Cl on S's site", "site": ["S", "16b", 0.0908, 0.2712, 0.4115]}, "method": {"name": "r²SCAN+rVV10 supercell at one k-point, searched from several starting structures in PBEsol, corrected for its size, and set against HSE06's band edges", "program": "VASP 6.6.1, with our DFT code for the band edges and the permittivity, and pydefect 0.10.1 for the correction"}, "notes": ["Charges from +1 to −1 were calculated, in a supercell of 54 atoms whose images lie 11.8 Å apart. There, at one mean-value k-point, away from Γ, VASP relaxed 13 defect structures with PBEsol, and then, with r²SCAN+rVV10, the best at each charge that the defect held. A relaxation stops, often at its first step in the second functional, once it is predicted to gain under 4 meV more in the first or 8 meV in the second, and that gain is counted. One that runs out of steps may have up to 50 meV left. The size correction (after Kumagai and Oba) uses a static permittivity of 5.3 to 8.5 by axis. Of three sites it is on the one that is lowest at a charge of +1, by 0.07 and 0.11 eV in PBEsol. Its other charges were started only there, and on another site its levels may differ.", "The remaining notes are on the crystal's structure and ground state.", "The gap in r²SCAN+rVV10 is typically 20 to 30% too narrow, by our tests."], "caution": "Some of these results are doubtful; see the notes after them.", "values": {"host_band_gap_eV": 3.53, "stable_charges": [1, 0, -1], "transition_levels": [{"charges": "+1/0", "above_valence_band_eV": 1.86, "below_conduction_band_eV": 1.66}, {"charges": "0/-1", "above_valence_band_eV": 2.24, "below_conduction_band_eV": 1.28}], "formation_energy_with_fermi_level_at_valence_band_top_eV": {"+1": -0.83, "0": 1.03, "-1": 3.28}, "formation_energy_with_fermi_level_in_mid_gap_eV": 0.94, "growth_for_these_energies": {"favours_the_defect": "most", "chemical_potentials_from_elements_at_0_K_eV": {"Cl": -1.44, "S": -0.59}, "in_equilibrium_with": ["elemental Ge", "solid GeCl₄ from the Materials Project"]}, "unpaired_electrons": {"+1": 0, "0": 1, "-1": 0}, "capture_of_a_carrier": {"charge_before": 0, "captures": "hole", "zero_phonon_line_eV": 1.86, "relaxation_energy_eV": 0.99, "mean_phonon_energy_meV": 20, "huang_rhys_factor": 50.3, "classical_barrier_to_nonradiative_capture_eV": 0.19, "emission_peak_if_radiative_eV": 0.87, "emission_width_at_300_K_eV": 0.54}}, "structure": {"cell": {"a": 11.762, "b": 22.524, "c": 6.885}, "sites": [["Ge", "8a", 0, 0, 0], ["Ge", "16b", 0.1243, 0.1124, 0.2664], ["S", "16b", 0.0497, 0.4258, 0.3032], ["S", "16b", 0.0595, 0.3716, 0.8175], ["S", "16b", 0.0908, 0.2712, 0.4115]], "relaxed_in": "r²SCAN+rVV10", "starting_structure": "a calculated one from the Materials Project"}, "ground_state": {"method": "r²SCAN+rVV10", "program": "our DFT code", "energy_above_hull_meV_per_atom": 6, "magnetic_order": "none"}, "notes_on_the_results": {"notes": ["Aligned by the mean electrostatic potential, HSE06's valence-band top lies 0.46 eV below r²SCAN+rVV10's, and its conduction-band bottom 0.31 eV above r²SCAN+rVV10's, whose gap is 2.75 eV with the supercell's settings. Unless it is said below, a deep level stays put while those edges move, so its depth changes by that edge's shift.", "At a charge of +1, it has 2 Ge at 2.34 to 2.40 Å, where S had 2 Ge at 2.22 Å. At a charge of 0, with one unpaired electron and 60% of the atoms' spin on one Ge and one S, it has 1 Ge at 2.18 Å, where S had 2 Ge at 2.22 Å (of which 1 Ge is now 2.99 Å away), and lies 0.6 Å off the site, and one S atom has moved 0.8 Å away from the defect's site. At a charge of −1, it has 1 Ge at 2.17 Å, where S had 2 Ge at 2.22 Å (of which 1 Ge is now 3.08 Å away), and lies 0.8 Å off the site, and one S atom has moved 0.9 Å away from the defect's site.", "At a charge of 0 the defect can capture a hole from the valence-band top, which frees 1.86 eV. The atoms then move, by 9.8 amu^½ Å in mass-weighted distance, and give 0.99 eV to phonons, so the emission peaks at 0.87 eV. Of that relaxation, 0.09 eV is the correction for the cell's size, mostly for the ions' polarisation beyond it. The motion and its forces are only those within the cell. By the forces that set off that motion, the phonons' mean energy is 20 meV, and so the Huang–Rhys factor is 50. That makes the band 0.33 eV wide at half its height in the cold, and 0.54 eV at 300 K. The two states' parabolas cross 0.19 eV up, which is the classical barrier to capture without light. Any error in HSE06's gap passes into these energies. Stiff modes rule the phonons' mean energy, so the Huang–Rhys factor is a lower bound. The hole is taken from its band's edge, though by this method it first traps itself in this crystal, by 0.17 eV, which would lower the zero-phonon line by as much. In our tests in GaN, this method's emission peaks were 0.15 to 0.9 eV too low.", "At a charge of −1 at least one starting structure didn't settle, or rearranged the whole cell, and is left out.", "Cl₂ is taken as no richer than at 1000 K and 1 bar, and all else is at 0 K. With the Fermi level less than 0.83 eV above the valence-band top, or less than 0.25 eV below the conduction-band bottom, its energy is below zero, so it would form until it had pushed the Fermi level back.", "Only the nearest neighbours are listed, so longer bonds may be left out. HSE06 often makes so wide a gap too narrow, by a few tenths of an eV or, in the widest, by over 2 eV, so levels may lie further from one edge or both than is given, and one just inside the true gap may be missed. The edges' error also passes into the formation energies of charged states, and of those with a shallow or localised carrier.", "The remaining notes are on the crystal's structure and ground state.", "The crystal's relaxation began in space group Pc with 36 atoms in the primitive cell, and ended within 0.03 Å of the higher symmetry of space group Fdd2.", "The crystal lies 6 meV per atom above another structure of this formula, a measured one (COD 1528803) in space group I-42d."], "on_the_method": {"known_error": "Twenty donors' levels were 0.15 eV from measured ones on average, but the seven deeper than 0.1 eV were 0.4 off and the worst 1.4; formation energies were 0.5 eV off for Schottky and Frenkel pairs, nearly all in halides, and a like calculation of neutral oxygen vacancies was 0.8 eV off."}}, "run_times": {"this_property": ["Our DFT code, r²SCAN single point, 2 runs (18 atoms): 14 s (20 k-points) and 30 s (96 k-points) on 4 vCPUs (AMD EPYC).", "Our DFT code, r²SCAN single point with band energies, 2 runs (18 atoms, 20 k-points): 13 s (bands at 37 k-points) and 17 s (bands at 55 k-points) on 16 vCPUs (AMD EPYC).", "Our DFT code, r²SCAN single point with band energies (18 atoms, 20 k-points, bands at 20 k-points): 24 s on 4 vCPUs (AMD EPYC).", "Our DFT code, HSE06 single point with band energies (18 atoms, 20 k-points, bands at 6 k-points): 32 min on 16 vCPUs (AMD EPYC).", "Our DFT code, r²SCAN single point with band energies (18 atoms, 63 k-points, bands at 4 k-points): 20 s on 4 vCPUs (AMD EPYC).", "Our DFT code, r²SCAN DFPT Γ-point phonons, permittivity and Born charges with their ground state (18 atoms, 32 k-points, further k-points of its own for the field's response): 71 s on 16 vCPUs (AMD EPYC).", "pydefect, finite-size charge corrections, 14 runs: 2 s each on 4 vCPUs (Intel Xeon), summing to 28 s.", "Its runs, timed or not, include those on the perfect crystal, and any on an element, but not those behind its hull of competing phases."]}}